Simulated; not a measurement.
{"formula": "CdInPS", "space_group": "R3m", "property": "surface energy and band edges", "of": {"face": "(1 0 -1 1)", "terminations": ["S, with In at 0.44 Å beneath it as cut", "Cd, with P at 0.44 Å beneath it as cut"]}, "method": {"name": "r²SCAN+rVV10 on a slab, with HSE06 for the band edges that are marked so", "program": "dft", "known_error": "We haven't tested such a face's values against measurement."}, "notes": ["The surface stress is rough: in our test on one face of a metal, it went from 0.8 to 1.9 N/m with the mesh and the thickness.", "The cut breaks 7.0 Cd–S (2.57 Å) and 3.5 In–P (2.52 Å) bonds per nm², for the two new faces together.", "The slab's two sides differ, so its energy and stress are their means, and any pair of numbers is in the order of the terminations.", "The slab is bare and stoichiometric. A learned potential (PET-OMat) chose its cut and starting positions, from which r²SCAN+rVV10 relaxed it, with its middle held. A reconstruction may have been missed.", "The remaining notes are on the crystal's structure and ground state.", "The gap in r²SCAN+rVV10 is typically 20 to 30% too narrow, by our tests."], "caution": "Some of these results are doubtful; see the notes after them.", "structure": {"cell": {"a": 4.148, "c": 20.371}, "sites": [["Cd", "3a", 0, 0, 0], ["In", "3a", 0, 0, 0.4966], ["P", "3a", 0, 0, 0.1242], ["S", "3a", 0, 0, 0.6208]], "relaxed_in": "r²SCAN+rVV10", "starting_structure": "a calculated one, made by putting other elements into a structure from the Materials Project or the Crystallography Open Database and relaxing it with the learned potential PET-OMat", "slab": {"atoms": 24, "thickness_A": 21.2, "surface_cell": {"a": 4.15, "b": 7.2, "gamma": 106.7}}}, "values": {"mean_surface_energy_J_per_m2": 0.97, "ionisation_energy_eV": null, "electron_affinity_eV": null, "mean_tensile_surface_stress_averaged_over_directions_N_per_m": 0.0, "outer_atoms_move_out_from_slab_middle_A": [{"S": 0.16}, {"Cd": -0.89}]}, "ground_state": {"method": "r²SCAN+rVV10", "program": "dft", "energy_above_hull_meV_per_atom": 12, "magnetic_order": "none"}, "notes_on_the_results": {"notes": ["Once relaxed, the slab seems to have an electric field inside, which tilts its levels from one face to the other. So its levels are unreliable, and aren't given as values.", "Relaxing moves Cd atoms by up to 1.0 Å, so the values are of a face that has rearranged, and may no longer end as it was cut.", "The slab has next to no gap, because its faces have states of their own or charge passes between them. Moments or a larger reconstruction could open a gap and lower the energy."]}, "run_times": {"this_property": ["The learned potential PET-OMat, first guess at the structure, which DFT may not use (4 atoms): 14 s on 4 vCPUs (Intel Xeon).", "The learned potential PET-OMat, screening and relaxations of candidate slabs, 3 runs (at most 128 atoms): from 22 s (1 face) to 1.9 min (12 faces) on 16 vCPUs, summing to 3.0 min.", "r²SCAN+rVV10 relaxation in a fixed cell, 7 runs (cell with vacuum): from 17 s (16 atoms, 16 k-points, 6 steps) to 49 s (24 atoms, 36 k-points, 6 steps) on 16 vCPUs (AMD EPYC), summing to 3.9 min.", "r²SCAN+rVV10 single point, 12 runs: from 17 s (28 atoms, 9 k-points, cell with vacuum) to 3.5 min (24 atoms, 112 k-points, cell with vacuum) on 16 vCPUs (AMD EPYC), summing to 12 min.", "r²SCAN+rVV10 single point, 9 runs: from 7 s (4 atoms, 108 k-points) to 76 s (4 atoms, 2,128 k-points) on 4 vCPUs (AMD EPYC), summing to 3.4 min.", "r²SCAN+rVV10 single point with band energies, 3 runs (cell with vacuum): from 53 s (40 atoms, 9 k-points, bands at 20 k-points) to 97 s (24 atoms, 112 k-points, bands at 32 k-points) on 16 vCPUs (AMD EPYC), summing to 3.8 min.", "r²SCAN+rVV10 single point with band energies, 2 runs (4 atoms, bands at 1 k-point): 6 s (64 k-points) and 7 s (196 k-points) on 4 vCPUs (AMD EPYC).", "HSE06 single point (4 atoms, 196 k-points): 8 s on 16 vCPUs (AMD EPYC).", "HSE06 single point, 3 runs (cell with vacuum): from 4.5 min (28 atoms, 4 k-points) to 10 min (28 atoms, 6 k-points) on 16 vCPUs (AMD EPYC), summing to 22 min.", "Together these used 12 vCPU-hours.", "These runs were for 4 cuts of its faces together."]}}